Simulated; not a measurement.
{"material": "amorphous Co₅₆Al₁₉W₁₄Zr₁₁", "nominal_atomic_percent": {"Al": 19.0, "Co": 56.0, "W": 14.0, "Zr": 11.0}, "how_its_cells_were_made": "The learned potential PET-OMat-S 1.0 cooled 4 melts of about 100 atoms (starting temperature 2300 to 2600 K) at 25 to 29 K/ps, with its pressure corrected to DFT's, to 45% of their starting temperature, and then to 300 K in a few ps. VASP, in r²SCAN at one k-point, with collinear spin from a ferromagnetic start, then relaxed each glass's atoms and volume at 0 K. So fast a quench leaves more disorder than a real glass has, and the composition may really crystallise or unmix.", "cell": "Number 1 of 4. One cell's values scatter about the glass's.", "atoms_in_the_cell": {"Al": 19, "Co": 55, "W": 14, "Zr": 11}, "structure": {"method": "A learned potential's quench, relaxed in r²SCAN by VASP.", "cubic_cell_side_angstrom": 10.96, "positions_angstrom": {"Al": [[7.3, 9.07, 5.64], [7.35, 1.17, 8.86], [6.18, 6.22, 0.76], [8.95, 3.96, 4.56], [2.93, 3.13, 7.04], [0.77, 7.37, 0.49], [8.38, 6.36, 6.0], [3.61, 8.96, 10.81], [1.01, 4.53, 3.7], [8.0, 6.61, 9.59], [5.14, 1.87, 7.91], [9.82, 2.24, 8.39], [5.13, 4.48, 7.17], [8.17, 0.46, 2.39], [7.62, 2.69, 0.54], [10.04, 1.1, 0.88], [9.0, 7.49, 0.96], [0.47, 9.48, 7.72], [7.05, 2.08, 4.26]], "Co": [[9.94, 8.34, 9.74], [8.95, 4.32, 9.19], [7.28, 5.38, 7.64], [5.94, 8.24, 3.63], [4.86, 9.69, 5.34], [1.71, 7.74, 9.15], [10.09, 5.33, 2.26], [6.45, 10.59, 3.79], [8.86, 8.36, 7.49], [1.16, 4.79, 6.2], [8.72, 10.77, 4.64], [0.66, 1.85, 10.3], [2.72, 2.78, 4.54], [1.6, 9.17, 4.29], [3.91, 3.85, 9.33], [10.37, 5.83, 4.86], [5.8, 8.01, 10.18], [5.13, 3.86, 0.98], [7.38, 0.44, 0.12], [9.12, 3.04, 2.31], [5.04, 5.77, 3.05], [4.4, 7.64, 1.78], [1.25, 5.0, 1.03], [9.01, 1.8, 5.79], [6.68, 0.58, 6.28], [5.01, 2.69, 5.7], [3.53, 0.34, 0.45], [4.1, 7.98, 8.56], [2.84, 10.01, 8.63], [10.93, 7.45, 2.91], [1.89, 8.95, 1.7], [10.2, 1.4, 3.59], [4.95, 3.35, 3.46], [3.09, 4.29, 2.41], [0.07, 10.85, 5.51], [0.82, 2.67, 2.19], [4.6, 1.01, 4.34], [0.86, 0.91, 8.05], [8.19, 4.99, 0.6], [6.66, 7.89, 7.92], [8.41, 8.94, 3.04], [9.16, 9.84, 0.73], [9.55, 0.14, 9.53], [6.41, 4.64, 5.04], [9.7, 4.27, 6.94], [1.56, 6.77, 5.04], [3.31, 1.89, 2.47], [1.52, 0.58, 1.57], [3.75, 7.71, 4.31], [5.34, 1.98, 10.43], [6.97, 4.09, 2.6], [1.7, 0.69, 3.88], [5.29, 10.63, 9.87], [5.37, 6.05, 8.92], [10.3, 5.97, 10.37]], "W": [[2.96, 1.35, 9.23], [5.61, 1.32, 1.89], [2.96, 5.95, 7.6], [6.45, 4.04, 9.56], [2.68, 8.35, 6.56], [7.41, 3.11, 6.9], [9.06, 10.7, 7.2], [2.66, 2.99, 0.33], [5.36, 9.91, 7.64], [7.71, 9.46, 9.6], [10.72, 10.0, 2.63], [3.54, 5.06, 5.0], [10.33, 3.67, 0.22], [2.36, 6.7, 2.69]], "Zr": [[0.43, 2.42, 5.85], [2.84, 0.29, 6.27], [10.72, 6.59, 7.74], [7.84, 6.43, 3.3], [10.18, 8.45, 5.19], [6.39, 9.36, 1.29], [5.41, 6.97, 6.0], [3.72, 10.04, 2.93], [1.09, 4.16, 8.98], [0.84, 10.12, 10.5], [3.37, 6.03, 10.74]]}}, "density": {"method": "The volume that VASP's r²SCAN gave after the learned potential's quench.", "known_error": "Against 31 measured amorphous metals it was 3% high on average, and its root-mean-square error in a change was 9%.", "g_per_cm3": 9.25}}